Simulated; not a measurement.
{"formula": "CsW(PO4)2", "space_group": "C2/m", "property": "magnetic ordering temperature, exchange couplings and magnons", "method": {"name": "r²SCAN+U (U = 3 eV on W) fit to collinear orders' energies, with a classical Monte Carlo", "program": "The DFT code and UppASD 6.0.2", "known_error": "On oxides and fluorides with a U it was mostly too low, and came within a quarter of the measured ordering temperature for 7 of 9 in our first test but only 1 of 11 in a second, where it gave 0.1 to 2 times the measured one, and it was far too high for a ferromagnetic iodide."}, "notes": ["These values belong to the calculated collinear order, which may well not be the real one, and another order would have others.", "The couplings are from the energies of collinear orders, with the relaxed crystal held. 10 runs were made, in cells of up to 24 atoms. The k-meshes have 24 to 36 points.", "The model leaves out anisotropy, which can hold a collinear order against a small gain.", "The Curie–Weiss temperature is much rougher than an ordering temperature, and can have the wrong sign where couplings compete.", "A coupling's neighbours are the number of such pairs that an atom of its first site has, on average.", "With the same couplings, quantum spins S would have mean-field and Curie–Weiss temperatures (S + 1)/S times as large as these classical ones.", "With a U the couplings and magnons may still be too strong. Classical spins order too low, which can hide that in the temperature.", "The values leave out spin–orbit coupling.", "The remaining notes are on the crystal's structure and ground state.", "The gap in r²SCAN+U may be too narrow, but a U on Mo or W can also open a gap in a crystal that is really a metal.", "The magnetic orders were compared without spin–orbit coupling, which is strong on W, and can change which is lowest.", "r²SCAN+U can choose the wrong magnetic order, or give one to a crystal that really has none.", "A U can give moments to a compound with one d electron that really has none, as it does the metal SrVO₃, and VO₂, whose ions really pair."], "caution": "Some of these results are doubtful; see the notes after them.", "values": {"neel_temperature_K": null, "mean_field_temperature_K": null, "curie_weiss_temperature_K": 1.1, "model_keeps_the_order": false, "magnon_bandwidth_meV": null, "mean_spins_with_what_they_induce_μB": {"W": 1.0}, "chief_couplings": [{"pair": "W–W", "distance_Å": 4.98, "neighbours": 4, "spins": "half opposed", "J_meV": 0.68}, {"pair": "W–W", "distance_Å": 5.28, "neighbours": 2, "spins": "opposed", "J_meV": -1.21}, {"pair": "W–W", "distance_Å": 8.76, "neighbours": 2, "spins": "parallel", "J_meV": 0.0}]}, "structure": {"cell": {"a": 8.438, "b": 5.277, "c": 8.765, "beta": 95.24}, "sites": [["Cs", "2a", 0, 0, 0], ["W", "2c", 0, 0, 0.5], ["P", "4i", 0.3666, 0, 0.6829], ["O", "4i", 0.2297, 0, 0.5512], ["O", "4i", 0.3173, 0, 0.8402], ["O", "8j", 0.0282, 0.2644, 0.3476]], "relaxed_in": "r²SCAN+U (U = 3 eV on W)", "starting_structure": "a calculated one, made by putting other elements into a structure from the Materials Project or the Crystallography Open Database and relaxing it with the learned potential PET-OMat"}, "ground_state": {"method": "r²SCAN+U", "program": "dft", "energy_above_hull_meV_per_atom": 0, "magnetic_order": "antiferromagnetic"}, "notes_on_the_results": {"notes": ["They are fitted to E = −Σ J e·e over pairs of unit vectors, so a positive J favours parallel spins. There are 3 couplings, out to 8.8 Å, which take in those of longer bonds. The fit has no separate term for one bond within that reach, at 8.44 Å, so its coupling is either missing or taken in by others. The fit misses the energies by 0.00 meV per spin, where those energies span 3.8 meV per spin.", "All of one atom's couplings add up to: W +2.42 meV. In such a sum each counts as positive where it favours this order. In the model, parallel spins lie 1.1 meV per spin above this order, with the structure held.", "Cooled in UppASD, the model ends in a spiral or canted state, 0.19 meV per spin below this order. That gain is 13.4% of the cooled state's energy. In that state the W–W pairs at 4.98 Å that are opposed in this order have a mean cosine of +0.31, and the W–W pairs at 4.98 Å that are parallel in this order have a mean cosine of +0.31.", "In a classical Monte Carlo (UppASD) the cooled state orders at 2.8 K, against 11 K in mean field. Since that state isn't the collinear order that was calculated, neither of its temperatures is given as a value. In one direction its order has next to no stiffness, since its layers or chains are hardly coupled or since couplings cancel, and a lone layer or chain of such spins never quite orders. So the Monte Carlo's figure is only an estimate: the temperature at which the order spreads across the finite sample that was simulated, or across one of its layers. Whether and where the real crystal orders would depend on its anisotropy and on quantum fluctuations, which are left out."]}, "run_times": {"this_property": ["r²SCAN+U single point, 4 runs (24 atoms, spin-polarised): from 8 s (24 k-points) to 22 s (36 k-points) on 16 vCPUs, summing to 56 s.", "r²SCAN+U single point, 6 runs (24 atoms, 24 k-points, spin-polarised): 27 to 38 s each on 4 vCPUs (Intel Xeon), summing to 3.1 min.", "UppASD, classical Heisenberg Monte Carlo temperature scan with the model's ground state (2 spins and 8 couplings per cell, supercells of some thousands of spins): 58 s on 16 vCPUs (AMD EPYC).", "Together these used 43 vCPU-minutes."]}}